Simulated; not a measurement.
{"material": "amorphous B₅₂N₂₁H₁₇Si₁₀ at 1.729 g/cm³", "nominal_atomic_percent": {"B": 52.0, "H": 17.0, "N": 21.0, "Si": 10.0}, "how_its_cells_were_made": "Learned potentials (NEPs) cooled 6 melts of about 114 atoms (starting temperature 2800 to 3200 K) at 24 to 110 K/ps, at the stated density. Of several coolings of each, the amorphous one of lowest energy was annealed by the learned potential PET-MAD. The amorphous ones were 6 from NEP89. VASP, in r²SCAN+rVV10 without spin, then relaxed each glass's atoms at 0 K. Springs hindered gas molecules from forming while it was hot. The density is an input. So fast a quench leaves far more dangling bonds than a real film has, and the composition may really crystallise or unmix.", "cells": 6, "density": {"method": "It's an input.", "g_per_cm3": 1.73}, "pressure": {"method": "The static pressure at that density, in r²SCAN+rVV10 by our DFT code.", "known_error": "It was within 1.5 GPa of VASP's in 19 films. It depends on the quench, and isn't a prediction of a deposited film's stress.", "gpa": -2.4}, "thermal_conductivity": {"method": "Calculated by the harmonic theory of Allen and Feldman, in r²SCAN+rVV10 without spin, by our plane-wave PAW DFT code. That relaxed each cell's atoms again at its volume, to 0.003 eV/Å, and found its force constants by perturbation theory, at 500 eV and the k-point (¼, ¼, ¼). They were interpolated to 4×4×4 wavevectors, with the long-ranged forces of the Born charges. A mode's diffusivity sums its couplings to the others by the heat flux, and we gave that sum's delta function a Gaussian's standard deviation of 1.9 to 2.1 meV, which is four spacings of the lower half of the modes. The modes have Bose–Einstein statistics, and the structure is frozen at every temperature. Anharmonicity, the long free paths of sound waves, any electrons' heat and a film's interfaces are left out.", "known_error": "It failed its check, and can read far too low. For 17 films of silicon nitride, silicon and carbon at room temperature, it gave a median 0.7 of the measured value, and 0.4 to 1.0 for eight in ten. It told them apart no better than one constant does. Hydrogenated silicon came out at a third of the measured value, and a bulk diamond-like carbon at under a tenth. Three carbon films read 0.8 to 1.5 at room temperature, and 0.4 to 0.9 at 100 K.", "numerical_tests": "In tests on ten networks' cells, more k-points moved the value at 300 K by 1% or less, and the Born charges' forces by up to 3%. Twice the atoms raised silicon's by 11%. VASP's force constants, with our own sum, agreed within about 1% in one cell.", "cautions": ["Some of these results are doubtful; see the notes after them."], "at_300_k_w_per_m_k": 0.759, "its_standard_error_over_the_cells": 0.02, "by_cell_at_300_k_w_per_m_k": {"1": 0.801, "2": 0.678, "3": 0.742, "4": 0.817, "5": 0.776, "6": 0.738}, "thermal_diffusivity_at_300_k_mm2_per_s": 0.435, "by_temperature_w_per_m_k": {"100 K": 0.312, "150 K": 0.465, "200 K": 0.588, "250 K": 0.684, "300 K": 0.759, "400 K": 0.864, "500 K": 0.93, "600 K": 0.973}, "notes_on_the_results": {"cautions": ["In cells 1, 3, 4 and 6, halving or doubling the Gaussian changes the value at 100 K by 11 to 12%."]}}, "minimum_thermal_conductivity": {"method": "Cahill and Pohl's formula, for comparison, with the speeds of sound from Voigt's averages of VASP's r²SCAN+rVV10 elastic constants. For those a learned potential proposed how the ions follow a strain.", "known_error": "For 17 films, the value at 300 K was a median 0.75 of the measured one, and 0.55 to 1.5 for eight in ten. It told them apart no better than one constant does.", "longitudinal_and_transverse_speeds_km_per_s": [8.19, 4.88], "at_300_k_w_per_m_k": 1.5, "at_high_temperature_w_per_m_k": 2.0}, "thermodynamics": {"method": "Our harmonic sums over the same r²SCAN+rVV10 modes of our DFT code, at constant volume.", "known_error": "They weren't checked against measurements. They leave out anharmonicity, expansion, the glass transition and the configurational entropy.", "heat_capacity_j_per_g_k": {"100 K": 0.241, "150 K": 0.436, "200 K": 0.64, "250 K": 0.835, "300 K": 1.01, "400 K": 1.29, "500 K": 1.48, "600 K": 1.62}, "vibrational_entropy_at_300_k_j_per_k_and_mole_of_atoms": 8.65, "zero_point_energy_mev_per_atom": 145.0}, "vibrations": {"method": "Our sums over the same harmonic r²SCAN+rVV10 modes and Allen–Feldman diffusivities of our DFT code, with the cells pooled. A participation ratio is 1 where all atoms share a mode's energy equally.", "known_error": "They weren't checked against measurements. In four cells of various glasses, VASP's wavenumbers agreed within about 5 cm⁻¹ (root mean square). So small a cell describes the lowest band poorly, and overstates a localised mode's participation ratio.", "columns": ["per cent of the modes", "their mean diffusivity in mm²/s", "per cent of the conductivity at 300 K", "their mean participation ratio at Γ", "per cent of the infrared intensity at Γ, by the Born charges of every cell"], "by_wavenumber_per_cm": {"0 to 200": [8.3, 0.893, 35.2, 0.29, 0.7], "200 to 400": [15.6, 0.534, 34.7, 0.32, 2.9], "400 to 600": [17.4, 0.317, 17.3, 0.33, 5.8], "600 to 800": [20.2, 0.208, 9.0, 0.29, 9.8], "800 to 1000": [16.6, 0.125, 2.7, 0.19, 10.8], "1000 to 1200": [8.5, 0.106, 0.7, 0.12, 18.0], "1200 to 1400": [6.1, 0.158, 0.4, 0.11, 29.7], "1400 to 1600": [1.2, 0.079, 0.0, 0.06, 6.2], "1600 to 1800": [0.2, 0.062, 0.0, 0.01, 2.4], "1800 to 2000": [0.5, 0.065, 0.0, 0.02, 6.8], "2000 to 2200": [0.5, 0.0, 0.0, 0.01, 0.4], "2200 to 2400": [0.6, 0.002, 0.0, 0.01, 2.0], "2400 to 2600": [1.8, 0.002, 0.0, 0.01, 2.6], "2600 to 2800": [1.7, 0.001, 0.0, 0.01, 1.3], "3400 to 3600": [0.6, 0.0, 0.0, 0.01, 0.6], "3600 to 3800": [0.1, 0.0, 0.0, 0.01, 0.1]}}, "dielectric_response": {"method": "Perturbation theory in r²SCAN+rVV10 by our DFT code, on a shifted 2×2×2 mesh, with the ions' part from the harmonic modes at Γ. One soft mode can dominate that part in a cell, so these are medians over every cell.", "known_error": "These weren't checked against measurements, and defect levels in a quenched cell's gap can inflate them. In 16 cells the electronic constant was a median 7% above that of a method in VASP, and the static one 11%.", "electronic_dielectric_constant": 5.4, "static_dielectric_constant": 7.61, "mean_born_charges_e": {"B": 0.62, "H": -0.25, "N": -2.23, "Si": 1.73}}, "run_times": ["r²SCAN+rVV10 relaxation, perturbation theory with a field and Allen–Feldman sums in our DFT code, 6 runs (113 to 116 atoms): 605 to 777 s each on 16 vCPUs (AMD EPYC)."]}